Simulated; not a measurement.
{"formula": "Ni1.5Rh0.5Ge", "space_group": "Pnma", "property": "random alloy", "of": {"alloy": "(Ni1-xRhx)2Ge", "x": 0.25}, "method": {"name": "r²SCAN on a special quasirandom cell of 60 atoms, at 0 K and without the entropy of mixing", "program": "The DFT code, and icet 4.0 for the arrangement", "known_error": "We have no test on such alloys, and in our tests on eight alloys of two metals, the mixing energy missed the measured or fitted one by 17 meV per atom on average, and by 48 in Cu–Au."}, "notes": ["Neither end member was found to have moments, and the cell was calculated without spin.", "Rh is spread evenly over 2 kinds of site, though real atoms may prefer one.", "The formation energy is relative to ferromagnetic fcc Ni, fcc Rh and diamond Ge."], "values": {"mixing_energy_meV_per_atom": -5.6, "interaction_parameter_eV_per_shared_site": -0.044, "formation_energy_eV_per_atom": -0.317, "density_g_per_cm3": 9.57, "volume_Å3_per_atom": 12.27, "volume_above_vegards_law_percent": 1.2}, "structure": {"cell": {"a": 5.296, "b": 3.802, "c": 7.31}, "sites": [[{"Ni": 0.75, "Rh": 0.25}, "4c", 0.0461, 0.25, 0.2014], [{"Ni": 0.75, "Rh": 0.25}, "4c", 0.1616, 0.25, 0.5631], ["Ge", "4c", 0.2169, 0.25, 0.8862]], "relaxed_in": "r²SCAN", "starting_structure": "one between the relaxed Ni2Ge and Rh2Ge, both begun in the structure of Ni2Ge, which is a calculated one from the Materials Project"}, "ground_state": {"method": "r²SCAN", "program": "dft", "energy_above_hull_meV_per_atom": 32}, "notes_on_the_results": {"notes": ["Among measured and predicted phases the hull is of Ni3Ge (Pm-3m) and RhGe (Pnma), and lies 38 meV per atom below the end members in this structure, from which the mixing energy is taken.", "The mixing energy takes the end members on the cell's own k-points, and would be −5.4 meV per atom with them on their usual meshes. In our tests on small cells of metals, the k-points left errors of up to 4 meV per atom in the mixing energy.", "The structure is the supercell's average, in Ni2Ge's symmetry, and the atoms lie up to 0.20 Å from its sites. A learned potential took the relaxation's first steps, and DFT finished it.", "Another structure of this formula, one from our own calculations in space group P2_1/m, lies 29 meV per atom below the crystal. That structure has a formation energy of −0.346 eV per atom and 12.3 Å³ per atom, and is listed with 12 atoms in its primitive cell. On its own mesh of k-points, that structure's gap is zero in r²SCAN."]}, "run_times": {"this_property": ["r²SCAN single point, 5 runs (12 atoms): from 11 s (240 k-points, light settings) to 32 s (630 k-points) on 4 vCPUs, summing to 98 s.", "r²SCAN relaxation, 2 runs (12 atoms): 9 s (280 k-points, 6 steps) and 15 s (630 k-points, 4 steps) on 16 vCPUs.", "r²SCAN single point with band energies (12 atoms, 320 k-points, bands at 290 k-points): 32 s on 4 vCPUs (AMD EPYC 9R45).", "The learned potential PET-MAD, first guess at the structure, which DFT may not use (12 atoms): 16 s on 4 vCPUs (AMD EPYC).", "r²SCAN single point, 10 runs (12 atoms): from 13 s (200 k-points, light settings) to 37 s (200 k-points, spin-polarised, light settings) on 4 vCPUs (AMD EPYC), summing to 4.5 min.", "r²SCAN single point, 5 runs: from 9 s (12 atoms, 200 k-points, spin-polarised, light settings) to 5.5 min (60 atoms, 150 k-points) on 16 vCPUs (AMD EPYC), summing to 6.7 min.", "r²SCAN relaxation, 2 runs: 9 s (12 atoms, 240 k-points, 4 steps) and 4.5 min (60 atoms, 60 k-points, 5 steps) on 16 vCPUs (AMD EPYC).", "r²SCAN single point with band energies (12 atoms, 280 k-points, bands at 250 k-points): 14 s on 16 vCPUs (AMD EPYC).", "The learned potential PET-MAD, relaxations of the shaken end members, with the choice of their supercell (60 atoms): 29 s on 4 vCPUs (Intel Xeon).", "icet and the learned potential PET-MAD, search for a special quasirandom structure, and its relaxation to start DFT from (60 atoms): 56 s on 4 vCPUs (Intel Xeon).", "Together these used 3.8 vCPU-hours.", "Its runs, timed or not, include those on its pure end members."]}}